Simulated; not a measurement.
{"formula": "NaCu(IO3)3", "space_group": "P-1", "property": "Bader charges", "method": {"name": "r²SCAN, with Bader's analysis of the density", "program": "our DFT code", "known_error": "In our tests on over 100 crystals, our DFT code's and VASP's mean charges of an element differed by 0.01 e in the median, and by about 0.3 e at most, in perchlorates, where our DFT code's match a calculation with all the electrons."}, "notes": ["Sites are numbered by element in the order of the structure's list, and are given only where an element's atoms differ by 0.05 e or more.", "A Bader charge is not an oxidation state: in a salt it's usually smaller, and in an alloy it also counts how the atoms share the space.", "Our own script averages the atoms' charges, and gives any maximum of the density on a bond between two like atoms of a non-metal or metalloid to those atoms.", "The values leave out spin–orbit coupling.", "The remaining notes are on the crystal's structure and ground state.", "r²SCAN can choose the wrong magnetic order, or give one to a crystal that really has none."], "caution": "The crystal's structure or ground state is in some doubt; see the notes after the results.", "values": {"mean_charges_e": {"Na": 0.91, "Cu": 1.29, "I": 2.68, "O": -1.14}, "charges_of_unlike_sites_e": {"I1": 2.65, "I2": 2.7, "I3": 2.7}, "mean_basin_volumes_Å3": {"Na": 9.0, "Cu": 9.2, "I": 17.1, "O": 15.4}}, "structure": {"cell": {"a": 7.288, "b": 7.725, "c": 8.234, "alpha": 70.19, "beta": 73.09, "gamma": 81.11}, "sites": [["Na", "2i", 0.306, 0.2078, 0.137], ["Cu", "1a", 0, 0, 0], ["Cu", "1b", 0, 0, 0.5], ["I", "2i", 0.2341, 0.6372, 0.7945], ["I", "2i", 0.267, 0.7305, 0.2386], ["I", "2i", 0.2995, 0.2173, 0.5934], ["O", "2i", 0.0554, 0.8303, 0.7941], ["O", "2i", 0.0983, 0.2116, 0.7914], ["O", "2i", 0.1542, 0.1998, 0.4511], ["O", "2i", 0.2232, 0.5416, 0.0307], ["O", "2i", 0.241, 0.8637, 0.3942], ["O", "2i", 0.2523, 0.935, 0.0449], ["O", "2i", 0.3033, 0.4624, 0.5116], ["O", "2i", 0.4507, 0.7644, 0.7123], ["O", "2i", 0.4733, 0.2934, 0.8215]], "relaxed_in": "r²SCAN", "starting_structure": "a calculated one from the Materials Project"}, "ground_state": {"method": "r²SCAN", "program": "our DFT code", "energy_above_hull_meV_per_atom": 0, "magnetic_order": "ferrimagnetic"}, "notes_on_the_results": {"notes": ["The remaining notes are on the crystal's structure and ground state.", "Its opposed Cu moments are equal, as in an antiferromagnet, and it counts as ferrimagnetic only because no symmetry relates their sites.", "Without a U, the gap in r²SCAN of a compound with moments on an open d shell can be several times too narrow."]}, "run_times": {"this_property": ["Our DFT code, r²SCAN single point with Bader charges (28 atoms, 96 k-points, spin-polarised): 1.8 min on 16 vCPUs (AMD EPYC)."]}}